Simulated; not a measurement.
{"formula": "Sr3CaNi2W2O12", "space_group": "P1", "property": "band gap", "method": {"name": "HSE06, without phonons or spin–orbit coupling, but for the values that name the coupling", "program": "dft", "known_error": "In our tests on 44 magnetic insulators of 3d metals, HSE06 missed the measured gap, mostly an edge of absorption, by 0.7 eV on average, and was usually too wide."}, "notes": ["Excitations within a partly filled d shell can absorb light far below this gap.", "That is with the moments along c, and is only an estimate, since a magnet's band edges may be other states in the two methods.", "The remaining notes are on the crystal's structure and ground state.", "r²SCAN+U can choose the wrong magnetic order, or give one to a crystal that really has none."], "structure": {"cell": {"a": 5.553, "b": 5.56, "c": 7.855, "alpha": 90.08, "beta": 90.03, "gamma": 90}, "sites": [["Sr", "1a", 0, 0, 0], ["Sr", "1a", 0.009, 0.0439, 0.5013], ["Sr", "1a", 0.5072, 0.5047, 0.0009], ["Ca", "1a", 0.5015, 0.5581, 0.4992], ["Ni", "1a", 0.0055, 0.5227, 0.7491], ["Ni", "1a", 0.5053, 0.0252, 0.2519], ["W", "1a", 0.0039, 0.523, 0.2538], ["W", "1a", 0.5072, 0.0241, 0.748], ["O", "1a", 0.0574, 0.5174, 0.0118], ["O", "1a", 0.2194, 0.7913, 0.2767], ["O", "1a", 0.2373, 0.81, 0.7276], ["O", "1a", 0.2786, 0.3185, 0.2933], ["O", "1a", 0.3039, 0.2991, 0.7086], ["O", "1a", 0.4516, 0.0422, 0.9896], ["O", "1a", 0.5579, 0.9927, 0.5085], ["O", "1a", 0.7178, 0.7543, 0.7816], ["O", "1a", 0.7388, 0.7382, 0.2201], ["O", "1a", 0.7782, 0.233, 0.7716], ["O", "1a", 0.7967, 0.2511, 0.2277], ["O", "1a", 0.9328, 0.5263, 0.4924]], "relaxed_in": "r²SCAN+U (U = 2.4 eV on Ni and 3 eV on W)", "starting_structure": "a calculated one from the Materials Project"}, "values": {"band_gap_eV": 4.39, "gap_type": null, "least_direct_gap_eV": null, "band_gap_with_spin_orbit_eV": 4.33, "sizes_of_the_largest_moments_within_atomic_spheres_μB": {"Ni": 1.73}}, "ground_state": {"method": "r²SCAN+U", "program": "dft", "energy_above_hull_meV_per_atom": 10, "band_gap_eV": 3.52, "band_gap_with_spin_orbit_eV": 3.46, "magnetic_order": "antiferromagnetic"}, "notes_on_the_results": {"notes": ["Whether the gap is direct is left open, since the calculated cell, of 40 atoms, is nearly 4 copies of a smaller one, whose bands it folds together.", "The gap with spin–orbit coupling is HSE06's, less the 0.06 eV that the coupling takes from the gap in r²SCAN+U on this structure."]}, "run_times": {"this_property": ["HSE06 single point with band energies (40 atoms, 12 k-points, bands at 4 k-points, spin-polarised): 3.6 min on 16 vCPUs (AMD EPYC)."]}}